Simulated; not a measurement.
{"formula": "RbErSeS", "space_group": "R3m", "property": "refractive index and optical absorption", "method": {"name": "r²SCAN+rVV10 by independent particles, moved to HSE06's gap, without excitons, local fields, phonons or spin–orbit coupling", "program": "our DFT code", "known_error": "We have no test with 4f electrons held in the core, and in our tests on 54 other crystals with direct gaps over 1.2 eV, it missed the refractive index measured below the gap by 3% on average."}, "notes": ["The 4f electrons of Er are held in the core, so every transition from or to them is missing, and the real crystal can absorb light below these onsets.", "The onsets share the error of HSE06's gap. In our tests on six semiconductors with 4f electrons in the core, HSE06's gap was narrower than the measured one, mostly an edge of absorption, by 0.35 eV on average and by up to 0.6.", "Coordinates of k are in the reciprocal axes of the conventional cell.", "The remaining notes are on the crystal's structure and ground state.", "Er is calculated as trivalent, with its 4f electrons held in the core, so their moment and levels are left out. Its PAW file is pslibrary's, regenerated with an added f projector that was set by agreement with VASP.", "The gap in r²SCAN+rVV10 is usually too narrow, but the 4f levels that are left out, above all Pr's and Tb's, can really lie inside a wide gap, and make the real one narrower still."], "values": {"refractive_index_at_long_wavelengths": 2.21, "electronic_permittivity": 4.87, "refractive_index_at_589_nm": 2.32, "refractive_index_at_589_nm_by_polarisation": {"across c": 2.36, "along c": 2.24}, "birefringence_at_long_wavelengths": 0.089, "birefringence_at_589_nm": 0.119, "abbe_number": 14, "onset_of_direct_absorption_at_1_per_μm_eV": 3.71, "onset_above_band_gap_eV": 0.85, "onset_of_direct_absorption_at_10_per_μm_eV": 3.82, "direct_absorption_at_589_nm_per_μm": 0, "efficiency_of_an_ideal_solar_cell_0.5_μm_thick_by_direct_absorption_percent": 0.4}, "structure": {"cell": {"a": 4.072, "c": 23.254}, "sites": [["Rb", "3a", 0, 0, 0], ["Er", "3a", 0, 0, 0.4948], ["Se", "3a", 0, 0, 0.2297], ["S", "3a", 0, 0, 0.7671]], "relaxed_in": "r²SCAN+rVV10", "starting_structure": "a calculated one from the Open Quantum Materials Database"}, "ground_state": {"method": "r²SCAN+rVV10", "program": "our DFT code", "energy_above_hull_meV_per_atom": 6, "magnetic_order_without_4f_moments": "none"}, "notes_on_the_results": {"notes": ["Every transition is moved up by 0.59 eV, which makes the least direct gap 3.71 eV, as in HSE06. The band gap in HSE06 is 2.87 eV, and without phonons nothing is absorbed between the two.", "The transition across r²SCAN+rVV10's least direct gap, at the zone-boundary point k = (0, 0.5, 1), is allowed: its Kane energy 2|p|²/m is 2.05 eV, as a mean over polarisations (3.1 across c and 0.00 along c). Another strong transition lies only 0.13 eV higher, and isn't counted.", "Some polarisation reaches 1 per μm at 3.71 eV, and at 3.80 eV all of them do, a spread of 0.08 eV. By axis, it is first reached at 3.71 eV across c and 3.80 eV along c.", "Up to 11 eV, the mean ε₂, smoothed by 0.1 eV, has peaks of 7.3 at 4.4 eV, 7.3 at 6.9 eV and 7.6 at 7.9 eV.", "Sunlight (AM1.5G) offers 2.6 mA/cm² above the band gap of 2.87 eV, of which a film 500 nm thick on a mirror, with no reflection at its front, absorbs 0.2 by direct transitions. With only the radiative loss of a perfect absorber with that gap, a film's efficiency would be 0.4%. With so indirect a gap a real film also absorbs with a phonon's help, as silicon does, and could be far more efficient."]}, "run_times": {"this_property": ["Our DFT code, HSE06 single point with band energies (4 atoms, 100 k-points, bands at 2 k-points): 40 s on 16 vCPUs (Intel Xeon).", "Our DFT code, r²SCAN+rVV10 single point with independent-particle optics (4 atoms, 196 k-points, 47 bands, k·p interpolation between the k-points): 25 s on 4 vCPUs (Intel Xeon).", "Our DFT code, r²SCAN+rVV10 single point with independent-particle optics (4 atoms, 196 k-points, 1 k-point for the optics, 15 empty bands): 20 s on 4 vCPUs (Intel Xeon).", "Together these used 14 vCPU-minutes."]}}